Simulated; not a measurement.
{"formula": "Sr2ScTaO6", "space_group": "P2_1/c", "property": "point defect", "of": {"defect": "Zr on Sc's site"}, "method": {"name": "r²SCAN supercell at one k-point, searched from several starting structures in PBEsol, corrected for its size, and set against HSE06's band edges", "program": "VASP 6.6.1, with our DFT code for the band edges and the permittivity, and pydefect 0.10.1 for the correction"}, "notes": ["Charges from +1 to −1 were calculated, in a supercell of 80 atoms whose images lie 11.4 Å apart. There, at one mean-value k-point, away from Γ, VASP relaxed nine defect structures with PBEsol, and then, with r²SCAN, the best at each charge that the defect held. A relaxation stops, often at its first step in the second functional, once it is predicted to gain under 4 meV more in the first or 8 meV in the second, and that gain is counted. One that runs out of steps may have up to 50 meV left. The size correction (after Kumagai and Oba) uses a static permittivity of 30 to 36 by axis.", "Only the nearest neighbours are listed, so longer bonds may be left out. In such a compound of Ta, HSE06's gap may be too wide as well as too narrow, and the levels' depths err with it. The edges' error also passes into the formation energies of charged states, and of those with a shallow or localised carrier.", "The remaining notes are on the crystal's structure and ground state.", "In a wide-gap oxide of Ti, V, Nb, Ta, Mo or W, the gap in r²SCAN is typically 0 to 15% below the measured edge of absorption, by our tests."], "caution": "Some of these results are doubtful; see the notes after them.", "structure": {"cell": {"a": 5.703, "b": 5.704, "c": 9.862, "beta": 125.28}, "sites": [["Sr", "4e", 0.2539, 0.0201, 0.7499], ["Sc", "2a", 0, 0, 0], ["Ta", "2d", 0.5, 0, 0.5], ["O", "4e", 0.197, 0.0098, 0.2569], ["O", "4e", 0.2619, 0.7173, 0.0309], ["O", "4e", 0.3153, 0.2299, 0.0316]], "relaxed_in": "r²SCAN", "starting_structure": "a calculated one from the Materials Project"}, "values": {"host_band_gap_eV": 5.09, "stable_charges": [1, 0], "further_charges_may_be_stable": true, "transition_levels": [{"charges": "+1/0", "above_valence_band_eV": null, "below_conduction_band_eV": null}], "formation_energy_with_fermi_level_at_valence_band_top_eV": {"+1": -4.38, "0": null}, "formation_energy_with_fermi_level_in_mid_gap_eV": -1.84, "growth_for_these_energies": {"favours_the_defect": "most", "chemical_potentials_from_elements_at_0_K_eV": {"Zr": -1.98, "Sc": -3.07}, "in_equilibrium_with": ["elemental Ta", "solid Sr₅Ta₄O₁₅ from the Materials Project", "solid SrZrO₃ from the Materials Project"]}}, "ground_state": {"method": "r²SCAN", "program": "our DFT code", "energy_above_hull_meV_per_atom": 0, "magnetic_order": "none"}, "notes_on_the_results": {"notes": ["Aligned by the mean electrostatic potential, HSE06's valence-band top lies 0.72 eV below r²SCAN's, and its conduction-band bottom 0.34 eV above r²SCAN's, whose gap is 4.03 eV with the supercell's settings. These values leave out spin–orbit coupling, which narrows the ground state's gap by 0.06 eV. Unless it is said below, a deep level stays put while those edges move, so its depth changes by that edge's shift.", "The level (+1/0) isn't settled: at a charge of 0, the search for a trapped electron found only one that has at most a quarter of its orbital on any one atom, and whose depth this method can't give. It isn't known whether the defect can turn negative.", "At a charge of +1, it has 6 O at 2.09 Å, where Sc had 6 O at 2.10 Å.", "Where Zr has a partly filled d or f shell, its levels are less sure, since r²SCAN misplaces such a shell. At a charge of −1 the extra electrons spread widely from each of the search's usual starting structures that settled in PBEsol, whose conduction band lies too low. So three distorted starting structures were relaxed again at a k-point where that band lies 0.21 eV higher. None gave a settled structure with those electrons localised in the gap. A DX centre isn't ruled out.", "These further numbers aren't settled. A state at a charge of 0 isn't counted, since a carrier might trap itself more deeply. If it is counted, then by r²SCAN's own states, at +1 and 0, (+1/0) lies 0.16 eV inside the conduction band. A carrier in a wide orbital is counted from its band edge there, and moves with it from r²SCAN to HSE06. The energy of an electron in a wide orbital depends on the cell. At its one k-point, the perfect crystal's lowest empty level lies 0.29 eV above the conduction-band bottom. At a charge of 0 the search for a trapped electron found one that is bound by 0.22 eV, but only 24% of it lies on its leading atom. The distortion that traps the electron costs 0.46 eV, so that its light would peak at 4.42 eV.", "These numbers aren't settled, and are only for information. With the Fermi level at the valence-band top, the formation energy came out at 0.70 eV or less at a charge of 0. A bound isn't a run's energy, but that of the next charge with a weakly bound carrier added.", "O₂ is taken as no richer than at 1000 K and 1 bar, and all else is at 0 K. With the Fermi level less than 4.38 eV above the valence-band top its energy is below zero, so it would form until it had pushed the Fermi level back."], "on_the_method": {"known_error": "Twenty donors' levels were 0.15 eV from measured ones on average, but the seven deeper than 0.1 eV were 0.4 off and the worst 1.4; formation energies were 0.5 eV off for Schottky and Frenkel pairs, nearly all in halides, and a like calculation of neutral oxygen vacancies was 0.8 eV off."}}, "run_times": {"this_property": ["Our DFT code, r²SCAN single point (20 atoms, 36 k-points): 6 s on 4 vCPUs (Intel Xeon 6975P-C).", "Our DFT code, HSE06 single point with band energies (20 atoms, 24 k-points, bands at 3 k-points): 56 s on 16 vCPUs (AMD EPYC).", "Our DFT code, r²SCAN single point with band energies (20 atoms, 80 k-points, bands at 4 k-points): 27 s on 4 vCPUs (Intel Xeon).", "Our DFT code, r²SCAN DFPT Γ-point phonons, permittivity and Born charges with their ground state (20 atoms, 36 k-points, further k-points of its own for the field's response): 39 s on 16 vCPUs (AMD EPYC).", "pydefect, finite-size charge corrections, 14 runs: 2 to 3 s each on 4 vCPUs (Intel Xeon), summing to 31 s.", "Its runs, timed or not, include those on the perfect crystal, and any on an element, but not those behind its hull of competing phases."]}}